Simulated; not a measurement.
{"material": "amorphous C₅₃H₄₇ at 1.947 g/cm³", "nominal_atomic_percent": {"C": 53.0, "H": 47.0}, "how_its_cells_were_made": "Learned potentials (NEPs) cooled 6 melts of about 149 atoms (starting temperature 4000 K) at 8.8 to 35 K/ps, at the stated density. Of several coolings of each, the amorphous one of lowest energy was annealed by the learned potential PET-MAD. The amorphous ones were 5 from NEP89. VASP, in r²SCAN+rVV10 without spin, then relaxed each glass's atoms at 0 K. Springs hindered gas molecules from forming while it was hot. The density is an input. So fast a quench leaves far more dangling bonds than a real film has, and the composition may really crystallise or unmix.", "remarks": ["Some of these results are doubtful; see the notes after them."], "cell": "Number 2 of 5. One cell's values scatter about the glass's.", "atoms_in_the_cell": {"C": 79, "H": 70}, "structure": {"method": "A learned potential's quench, last relaxed in r²SCAN+rVV10 by our DFT code.", "cubic_cell_side_angstrom": 9.544, "positions_angstrom": {"C": [[1.62, 1.17, 2.86], [8.39, 0.34, 5.54], [1.64, 2.0, 0.43], [3.82, 9.34, 7.33], [3.65, 3.66, 4.06], [8.55, 0.15, 8.73], [5.86, 0.2, 6.21], [2.92, 7.37, 0.81], [6.49, 4.89, 8.12], [8.29, 9.04, 2.25], [4.05, 2.01, 5.92], [1.78, 5.37, 2.62], [7.07, 7.75, 5.43], [0.47, 2.29, 5.45], [5.94, 8.5, 2.83], [9.01, 4.35, 8.4], [3.58, 8.05, 6.67], [4.49, 2.75, 4.79], [4.64, 0.79, 6.52], [4.04, 4.53, 2.98], [2.26, 1.16, 1.5], [6.13, 1.09, 1.93], [2.72, 2.28, 6.31], [8.25, 5.62, 2.81], [4.69, 0.89, 2.32], [3.55, 8.46, 3.5], [6.86, 9.34, 2.01], [5.92, 5.68, 5.18], [6.58, 4.67, 0.08], [1.29, 8.19, 5.67], [9.16, 6.56, 2.16], [6.51, 0.41, 0.66], [1.31, 0.04, 5.65], [0.42, 2.52, 0.48], [7.6, 1.04, 9.42], [4.56, 8.94, 2.5], [3.65, 8.03, 9.31], [0.24, 0.87, 5.59], [7.77, 2.36, 9.33], [3.73, 1.49, 1.31], [0.05, 7.7, 4.99], [7.81, 4.44, 7.47], [8.17, 5.77, 4.32], [8.62, 7.89, 7.14], [1.48, 7.35, 0.97], [1.83, 2.83, 5.41], [8.46, 7.69, 1.52], [3.66, 9.37, 8.69], [2.66, 2.14, 8.88], [2.36, 7.48, 6.14], [5.28, 4.2, 7.47], [1.39, 4.32, 3.44], [1.08, 6.74, 9.18], [4.88, 6.1, 5.94], [0.83, 4.75, 7.86], [5.35, 4.41, 2.32], [7.5, 1.16, 4.62], [3.64, 6.41, 1.45], [4.78, 7.48, 6.18], [8.39, 8.37, 5.68], [1.6, 5.33, 9.01], [6.89, 3.27, 0.5], [7.08, 1.02, 6.02], [3.82, 1.23, 9.33], [4.88, 7.17, 9.15], [0.94, 6.4, 2.01], [7.81, 8.51, 8.2], [9.07, 2.91, 8.89], [7.0, 6.49, 4.88], [5.32, 4.91, 0.85], [7.95, 2.51, 4.19], [9.44, 6.23, 4.97], [2.08, 1.8, 7.56], [5.91, 8.31, 6.0], [3.17, 5.46, 2.4], [4.98, 6.36, 0.89], [4.21, 5.08, 6.8], [2.26, 3.62, 4.31], [9.01, 3.06, 5.05]], "H": [[7.67, 3.46, 7.01], [8.0, 5.1, 6.64], [6.65, 1.97, 2.22], [5.61, 3.36, 2.38], [0.78, 5.81, 4.52], [6.84, 8.84, 7.85], [3.01, 3.17, 8.9], [1.1, 2.23, 7.53], [7.15, 1.88, 6.67], [4.8, 3.52, 8.17], [5.67, 3.54, 6.7], [8.84, 5.0, 9.26], [3.83, 2.58, 1.4], [0.15, 8.04, 3.96], [5.94, 2.77, 0.6], [6.09, 7.43, 2.88], [6.88, 0.66, 3.91], [2.68, 5.34, 8.84], [9.19, 4.1, 5.15], [0.35, 4.09, 3.52], [0.94, 2.0, 2.98], [4.34, 8.58, 1.52], [9.31, 2.35, 8.0], [8.51, 4.59, 2.55], [4.75, 6.49, 8.34], [5.77, 7.74, 8.94], [1.34, 3.95, 7.37], [7.59, 7.78, 8.97], [8.37, 2.44, 3.17], [3.58, 5.58, 7.52], [6.44, 5.96, 7.94], [1.89, 0.73, 7.57], [4.75, 1.61, 8.9], [1.47, 7.36, 8.37], [8.48, 8.97, 3.3], [2.36, 1.24, 3.64], [6.12, 8.8, 3.85], [1.06, 0.26, 3.04], [4.5, 4.36, 0.36], [6.02, 4.62, 4.99], [9.0, 0.66, 7.88], [1.44, 4.73, 0.36], [2.29, 0.47, 5.59], [5.51, 2.62, 4.47], [0.12, 8.06, 7.38], [9.41, 9.41, 9.35], [4.49, 1.37, 3.28], [9.54, 6.7, 9.08], [1.06, 8.34, 1.1], [3.53, 4.44, 6.24], [5.72, 6.82, 1.53], [9.43, 2.41, 1.43], [6.1, 4.93, 2.89], [7.46, 7.34, 1.28], [2.18, 0.14, 1.12], [9.44, 5.86, 5.98], [3.59, 9.09, 4.39], [2.4, 6.42, 5.91], [7.28, 5.8, 2.39], [0.76, 5.54, 7.13], [7.94, 4.78, 4.66], [7.09, 3.18, 4.1], [5.71, 9.49, 0.1], [8.95, 0.25, 1.83], [8.47, 6.82, 7.13], [7.32, 5.36, 0.46], [3.78, 7.44, 3.82], [2.52, 8.45, 3.14], [8.91, 7.92, 0.58], [7.31, 3.37, 1.51]]}}, "density": {"method": "It's an input.", "g_per_cm3": 1.95}, "pressure": {"method": "The static pressure at that density, in r²SCAN+rVV10 by our DFT code.", "known_error": "It was within 1.5 GPa of VASP's in 19 films. It depends on the quench, and isn't a prediction of a deposited film's stress.", "caution": "Some of these results are doubtful; see the notes after them.", "gpa": 13.6, "notes_on_the_results": {"caution": ["At this density the quenched network is strongly compressed, so the values below aren't those of a film that is free of stress."]}}, "thermal_conductivity": {"method": "Calculated by the harmonic theory of Allen and Feldman, in r²SCAN+rVV10 without spin, by our plane-wave PAW DFT code. That relaxed the cell's atoms again at its volume, to 0.003 eV/Å, and found its force constants by perturbation theory, at 500 eV and the k-point (¼, ¼, ¼). They were interpolated to 4×4×4 wavevectors, with the long-ranged forces of the Born charges. A mode's diffusivity sums its couplings to the others by the heat flux, and we gave that sum's delta function a Gaussian's standard deviation of 2.6 meV, which is four spacings of the lower half of the modes. The modes have Bose–Einstein statistics, and the structure is frozen at every temperature. Anharmonicity, the long free paths of sound waves, any electrons' heat and a film's interfaces are left out.", "known_error": "It failed its check, and can read far too low. For 17 films of silicon nitride, silicon and carbon at room temperature, it gave a median 0.7 of the measured value, and 0.4 to 1.0 for eight in ten. It told them apart no better than one constant does. Hydrogenated silicon came out at a third of the measured value, and a bulk diamond-like carbon at under a tenth. Three carbon films read 0.8 to 1.5 at room temperature, and 0.4 to 0.9 at 100 K.", "cautions": ["Some of these results are doubtful; see the notes after them."], "at_300_k_w_per_m_k": 1.1, "along_x_y_and_z_at_300_k_w_per_m_k": [1.3, 1.08, 0.912], "by_temperature_w_per_m_k": {"100 K": 0.383, "150 K": 0.61, "200 K": 0.803, "250 K": 0.964, "300 K": 1.1, "400 K": 1.31, "500 K": 1.46, "600 K": 1.56}, "notes_on_the_results": {"cautions": ["In this cell, halving or doubling the Gaussian changes the value at 100 K by 11%."]}}, "dielectric_response": {"method": "Perturbation theory in r²SCAN+rVV10 by our DFT code, on a shifted 2×2×2 mesh, with the ions' part from the harmonic modes at Γ. One soft mode can dominate that part in a cell.", "known_error": "These weren't checked against measurements, and defect levels in a quenched cell's gap can inflate them. In 16 cells the electronic constant was a median 7% above that of a method in VASP, and the static one 11%. In this cell, the program warned that the k-points may be too few for this response.", "electronic_dielectric_constant": 7.11, "static_dielectric_constant": 7.55, "mean_born_charges_e": {"C": -0.01, "H": 0.01}}, "notes_on_the_results": {"remarks": ["1 of the 6 melts ended with crystallites or stacked layers, and is left out."]}, "run_times": ["r²SCAN+rVV10 relaxation, perturbation theory with a field and Allen–Feldman sums in our DFT code (149 atoms): 593 s on 16 vCPUs (AMD EPYC)."]}